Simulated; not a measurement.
{"formula": "BaPt4In", "space_group": "F-43m", "property": "plasma frequency and Fermi velocity", "method": {"name": "r²SCAN", "program": "The DFT code and BoltzTraP2 26.3.1", "known_error": "In our tests on 28 metals, its plasma frequencies missed the measured ones by 13% in the median and were mostly too high, most of all in the magnets Fe and FeSn, at 1.7 and 2.6 times the measured."}, "notes": ["BoltzTraP2 interpolated the bands from 72 irreducible k-points. The sums over the Fermi surface are at 300 K, without spin–orbit coupling. The plasma frequency is Drude's, unscreened. All electrons are taken to have one mean free path λ, which isn't calculated. Correlations that make electrons heavier are left out."], "values": {"plasma_frequency_eV": 3.73, "rms_fermi_velocity_1e5_m_per_s": 5.89, "resistivity_times_mean_free_path_1e-16_ohm_m2": 21.3}, "structure": {"cell": {"a": 7.796}, "sites": [["Ba", "4a", 0, 0, 0], ["Pt", "16e", 0.6241, 0.6241, 0.6241], ["In", "4c", 0.25, 0.25, 0.25]], "relaxed_in": "r²SCAN", "starting_structure": "a calculated one from the Alexandria database"}, "ground_state": {"method": "r²SCAN", "program": "dft", "energy_above_hull_meV_per_atom": 95, "magnetic_order": "none"}, "notes_on_the_results": {"notes": ["On their own k-mesh, these sums have 0.30 states per eV and atom at the Fermi level."]}, "run_times": {"this_property": ["r²SCAN single point with band energies, 3 runs (6 atoms, 7×7×7 k-mesh): from 13 s (bands at 35 k-points) to 54 s (bands at 320 k-points) on 4 vCPUs (Intel Xeon), summing to 85 s.", "BoltzTraP2, band interpolation and Boltzmann transport, 2 runs (6 atoms, 6 bands): 5 s (35 irreducible k-points) and 6 s (72 irreducible k-points) on 4 vCPUs (AMD EPYC).", "Together these used 6.4 vCPU-minutes."]}}